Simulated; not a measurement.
{"formula": "La4RhPtBr2", "space_group": "P2/m", "property": "Bader charges", "method": {"name": "r²SCAN+rVV10, with Bader's analysis of the density", "program": "our DFT code", "known_error": "In our tests on over 100 crystals, our DFT code's and VASP's mean charges of an element differed by 0.01 e in the median, and by about 0.3 e at most, in perchlorates, where our DFT code's match a calculation with all the electrons."}, "notes": ["A Bader charge is not an oxidation state: in a salt it's usually smaller, and in an alloy it also counts how the atoms share the space.", "Our own script averages the atoms' charges, and gives any maximum of the density on a bond between two like atoms of a non-metal or metalloid to those atoms.", "Electrons between the atoms, as in an electride, count as an atom's unless the density has a maximum there.", "The values leave out spin–orbit coupling."], "values": {"mean_charges_e": {"La": 1.44, "Rh": -1.94, "Pt": -2.08, "Br": -0.86}, "mean_basin_volumes_Å3": {"La": 24.7, "Rh": 31.9, "Pt": 34.8, "Br": 36.6}}, "structure": {"cell": {"a": 7.247, "b": 4.222, "c": 8.163, "beta": 107.04}, "sites": [["La", "2m", 0.2592, 0, 0.8008], ["La", "2n", 0.2308, 0.5, 0.1997], ["Rh", "1a", 0, 0, 0], ["Pt", "1e", 0.5, 0.5, 0], ["Br", "1f", 0, 0.5, 0.5], ["Br", "1g", 0.5, 0, 0.5]], "relaxed_in": "r²SCAN+rVV10", "starting_structure": "a calculated one from the Alexandria database"}, "ground_state": {"method": "r²SCAN+rVV10", "program": "our DFT code", "energy_above_hull_meV_per_atom": 0, "magnetic_order": "none"}, "run_times": {"this_property": ["Our DFT code, r²SCAN+rVV10 single point with Bader charges (8 atoms, 360 k-points): 26 s on 16 vCPUs (Intel Xeon)."]}}